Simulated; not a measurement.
{"formula": "Ba2Ca3Pd2", "space_group": "C2/m", "property": "plasma frequency and Fermi velocity", "method": {"name": "r²SCAN", "program": "The DFT code and BoltzTraP2 26.3.1", "known_error": "In our tests on 28 metals, its plasma frequencies missed the measured ones by 13% in the median and were mostly too high, most of all in the magnets Fe and FeSn, at 1.7 and 2.6 times the measured."}, "notes": ["BoltzTraP2 interpolated the bands from 2341 irreducible k-points. The sums over the Fermi surface are at 300 K, without spin–orbit coupling. The plasma frequency is Drude's, unscreened. All electrons are taken to have one mean free path λ, which isn't calculated. Correlations that make electrons heavier are left out.", "These are the figures of the magnetic order that is given, and can change much with that order."], "structure": {"cell": {"a": 13.372, "b": 4.241, "c": 9.782, "beta": 117.14}, "sites": [["Ba", "4i", 0.3349, 0, 0.2094], ["Ca", "2a", 0, 0, 0], ["Ca", "4i", 0.1292, 0, 0.423], ["Pd", "4i", 0.3356, 0, 0.7599]], "relaxed_in": "r²SCAN", "starting_structure": "a calculated one from the Alexandria database"}, "values": {"plasma_frequency_eV": 2.03, "rms_fermi_velocity_1e5_m_per_s": 3.26, "resistivity_times_mean_free_path_1e-16_ohm_m2": 41.5, "lowest_plasma_frequency_eV": 1.87, "highest_plasma_frequency_eV": 2.24, "resistivity_times_mean_free_path_along_best_axis_1e-16_ohm_m2": 34.1, "resistivity_times_mean_free_path_along_worst_axis_1e-16_ohm_m2": 47.9}, "ground_state": {"method": "r²SCAN", "program": "dft", "energy_above_hull_meV_per_atom": null, "magnetic_order": "antiferromagnetic"}, "notes_on_the_results": {"notes": ["The plasma frequency is 2.24 eV at 21° from the normal to the ab plane, 1.95 at 5° from [10−1] and 1.87 along b, with a root mean square of 2.03. On their own k-mesh, these sums have 0.52 states per eV and atom at the Fermi level.", "The resistivity times λ is 34.1 × 10⁻¹⁶ Ω m² at 20° from [101], 45.3 along [10−1] and 47.9 along b, with a harmonic mean of 41.5.", "The remaining notes are on the crystal's structure and ground state.", "The spin density's absolute value adds up to 0.91 μB per formula unit, and the moments within atomic spheres, without their signs, to 0.09. Before it's relaxed, this state lies 2.3 meV per atom below the one without spin, and 2.1 on a finer k-mesh. Another pattern of the spins is too close in energy to rank, so the pattern is in doubt, and with it the bands near the Fermi level. DFT often gives a metal weak moments that the real one lacks, so this one's may not be real.", "The energy above the hull has no value, since the competing phases weren't searched for spins that no one atom holds, which could lower them too."]}, "run_times": {"this_property": ["r²SCAN single point with band energies (14 atoms, 240 k-points, bands at 46 k-points, spin-polarised): 3.9 min on 4 vCPUs (Intel Xeon).", "r²SCAN single point with band energies, 13 runs (14 atoms, 240 k-points, spin-polarised): from 75 s (bands at 126 k-points) to 11 min (bands at 320 k-points) on 16 vCPUs (Intel Xeon), summing to 51 min.", "BoltzTraP2, band interpolation and Boltzmann transport, 5 runs (14 atoms): from 4 s (18 bands, 46 irreducible k-points) to 35 s (20 bands, 2,341 irreducible k-points) on 4 vCPUs, summing to 61 s.", "Together these used 14 vCPU-hours."]}}